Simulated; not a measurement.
{"layers_of": "Me-amd", "formula": "C4H9N2", "series": "Only the coverage changes.", "abbreviations": {"Me-amd": "N,N'-dimethylacetamidinate, C4H9N2"}, "face": "Ru(0001)", "about": "Part of a network of reactions for the thermal atomic layer deposition of Ru on itself. The slab was cut from the crystal at rev-vdW-DF2's lattice (a = 2.711, c = 4.276 Å), and is 6.4 Å thick, with its lowest 50% of atoms held. In rev-vdW-DF2's tests of this slab with Cl, CO and an adatom, a finer k-mesh than the energies' moved an energy of adsorption by up to 0.01 eV (0.5%), a wider cell (where the site was the same) by 0.01 eV (0.6%), and more held layers by 0.07 eV (3.3%), where the percentages are of those energies' mean size.", "method": "Plane-wave PAW DFT in our DFT code. rev-vdW-DF2 made the structures and vibrations, from starts that learned potentials proposed, and r²SCAN+rVV10, optB88-vdW and RPBE are single points on those structures. optB88-vdW is close kin to rev-vdW-DF2, so their agreement shows little. RPBE has no dispersion, so it binds large fragments too weakly, to the slab and to each other. A star marks what is adsorbed. Energies are electronic, with no zero-point energy unless they say so. PET-MAD ran with D3 dispersion. The slab is Ru64, with its lowest 32 atoms held, in a cell of 1.02 nm² by 25 Å, with a dipole correction. Its k-mesh is 2×2 shifted for structures and 3×3 shifted for energies, which are extrapolated from a Gaussian smearing of 0.2 eV. Each energy had a search for lower electronic states. rev-vdW-DF2's also tested for a magnet, and the other methods have spin only where it found one. Each layer is the lowest that was found with every copy whole and touching the slab, and with no atom of the slab over about 1.8 Å from its site. It has to repeat with the cell, so an order that doesn't fit is missed. Copies may not come within bonding distance, of about 1.25 single bonds, except by metal, Si or B atoms, or as bare P. Nothing here tests a layer against breaking up, or against a compound of the film. The cell holds only a few copies, and some counts can't pack evenly in it. So where the binding jumps, and by how much, depends on the cell as well as on the ligand. ", "known_errors": ["Against 9 binding energies of H, O and small molecules on Ru, Rh and Ir, derived from measurements, the mean absolute error was 0.33 eV (29% of the mean size) in rev-vdW-DF2, 0.49 (43%) in r²SCAN+rVV10, 0.33 (29%) in optB88-vdW and 0.29 (25%) in RPBE. In rev-vdW-DF2, all of them were too strong. RPBE's error is mostly that of NH₃ and two alkanes, which it binds too weakly or not at all. In rev-vdW-DF2, 7 differences between them of over 0.2 eV (0.61 on average) were 25% off, and 100% had the right sign. So rev-vdW-DF2 missed our pass mark (0.2 eV and 25%, with differences under 50% off and 85% right in sign). Trends between faces are barely tested. No measured case had a halogen, a precursor or a large ligand, or was on Mo or a compound.", "Against the 7 densest layers seen in vacuum on Ru and Rh, the mean absolute error was 0.10 of a layer (17% of the mean size) in rev-vdW-DF2, 0.14 (23%) in r²SCAN+rVV10, 0.10 (17%) in optB88-vdW and 0.08 (14%) in RPBE. Ours end where one more molecule binds by under 30 kT, partly at assumed temperatures, and Cl's and Br's were 56% and 31% too dense in rev-vdW-DF2, though slow sticking may limit the measured ones. Against 2 measured falls of binding with coverage on Ru, the mean absolute error was 0.18 eV (41% of the mean size) in rev-vdW-DF2, 0.15 (34%) in r²SCAN+rVV10, 0.18 (40%) in optB88-vdW and 0.07 (16%) in RPBE. So rev-vdW-DF2 met our pass mark (20% in the layers, and 0.2 eV and 50% in the falls). No measured case was of a large ligand, or on Mo or a compound.", "For 42 random fragments and faces, a search twice as long from another seed differed by 0.010 eV a copy on average over 216 counts (4% of their mean change with coverage), and 0.24 at worst, where no atom of the slab had moved by over 0.8 Å. Where one had, it was 0.037 eV a copy on average over 69 counts (11% of their mean change with coverage), and 0.23 at worst.", "In 54 random cases with no spin in the narrower cells, VASP's r²SCAN+rVV10 gave the changes in a copy's mean energy with coverage within 0.011 eV of this program's on average (2.4% of their mean size), and 0.05 eV at worst."], "search": "At each count the learned potential PET-MAD began 48 to 96 relaxations, of ordered and random arrangements and of changes to the lowest. Another learned potential also ranked the lowest, with short anneals. DFT relaxed up to 4 of each count, and a lower one may exist.", "reaction": "4 CH4(g) + 2 NH3(g) → Me-amd* + 6.5 H2(g)", "how_to_read": "A further copy's energy is the mean for those added since the row before. Structures have z from the clean slab's highest atom, and leave out H. Distances between copies leave out H.", "clean_face_in_rev-vdW-DF2": {"sides_Å": [[10.84, 0.0], [-5.42, 9.39]], "repeats_of_its_smallest_cell": 16, "work_function_eV": 5.3, "highest_atoms_Å": "Ru 0.01 1.56 -2.06; Ru -1.35 3.91 -2.06; Ru -2.70 6.26 -2.06; Ru -4.06 8.60 -2.06; Ru 2.72 1.56 -2.06; Ru 1.36 3.91 -2.06; Ru 0.01 6.26 -2.06; Ru -1.35 8.60 -2.06; Ru 5.43 1.56 -2.06; Ru 4.07 3.91 -2.06; Ru 2.72 6.26 -2.06; Ru 1.36 8.60 -2.06; Ru 8.14 1.56 -2.06; Ru 6.78 3.91 -2.06; Ru 5.43 6.26 -2.06; Ru 4.07 8.60 -2.06; Ru 1.36 0.78 0.00; Ru 0.00 3.13 0.00; Ru -1.35 5.48 0.00; Ru -2.71 7.82 0.00; Ru 4.07 0.78 0.00; Ru 2.71 3.13 0.00; Ru 1.36 5.48 0.00; Ru 0.00 7.82 0.00; Ru 6.78 0.78 0.00; Ru 5.42 3.13 0.00; Ru 4.07 5.48 0.00; Ru 2.71 7.82 0.00; Ru 9.49 0.78 0.00; Ru 8.13 3.13 0.00; Ru 6.78 5.48 0.00; Ru 5.42 7.82 0.00"}, "layers": [{"copies": 1, "per_nm²": 1.0, "each_further_copy_eV": {"rev-vdW-DF2": 2.53, "r²SCAN+rVV10": 2.87, "optB88-vdW": 2.47, "RPBE": 4.89, "range": "2.42 eV, 76% of their mean size (0.40 eV without RPBE)", "signs": "agree"}, "in_rev-vdW-DF2": {"copies_by_their_bonds": {"N to 1 Ru; N to 2 Ru": 1}, "bonds_to_the_slab_Å": {"N–Ru": "2.08 to 2.25"}, "mean_bader_charge_e": -0.35, "work_function_eV": 3.77, "largest_move_of_a_slab_atom_Å": 0.06, "structure_Å": "C 1.38 6.47 2.61; N 1.37 7.74 1.86; C 1.45 8.87 2.66; C 1.66 8.71 4.15; N 1.35 10.05 2.11; C 1.34 11.25 2.94"}}, {"copies": 2, "per_nm²": 2.0, "each_further_copy_eV": {"rev-vdW-DF2": 2.84, "r²SCAN+rVV10": 3.17, "optB88-vdW": 2.72, "RPBE": 5.4, "range": "2.68 eV, 76% of their mean size (0.45 eV without RPBE)", "signs": "agree"}, "mean_of_all_copies_eV": {"rev-vdW-DF2": 2.69, "r²SCAN+rVV10": 3.02, "optB88-vdW": 2.6, "RPBE": 5.15}, "in_rev-vdW-DF2": {"copies_by_their_bonds": {"N to 1 Ru; N to 2 Ru": 2}, "bonds_to_the_slab_Å": {"N–Ru": "2.08 to 2.31"}, "to_the_nearest_other_copy_Å": "3.48", "mean_bader_charge_e": -0.43, "work_function_eV": 2.92, "largest_move_of_a_slab_atom_Å": 0.07, "structure_Å": "C 1.54 6.51 2.96; N 1.43 5.33 2.12; C 1.30 4.15 2.67; C 1.10 4.00 4.16; N 1.35 3.03 1.87; C 1.33 1.76 2.62; C -3.59 7.20 2.96; N -2.58 7.85 2.12; C -1.64 8.57 2.68; C -1.65 8.86 4.16; N -0.64 9.10 1.89; C 0.42 9.80 2.63"}}, {"copies": 3, "per_nm²": 2.9, "each_further_copy_eV": {"rev-vdW-DF2": 3.08, "r²SCAN+rVV10": 3.46, "optB88-vdW": 2.87, "RPBE": 5.84, "range": "2.97 eV, 78% of their mean size (0.59 eV without RPBE)", "signs": "agree"}, "mean_of_all_copies_eV": {"rev-vdW-DF2": 2.82, "r²SCAN+rVV10": 3.17, "optB88-vdW": 2.69, "RPBE": 5.38}, "in_rev-vdW-DF2": {"copies_by_their_bonds": {"N to 1 Ru; N to 2 Ru": 2, "N to 1 Ru (×2)": 1}, "bonds_to_the_slab_Å": {"N–Ru": "2.09 to 2.35"}, "to_the_nearest_other_copy_Å": "3.24 to 3.26", "mean_bader_charge_e": -0.48, "work_function_eV": 2.58, "largest_move_of_a_slab_atom_Å": 0.08, "structure_Å": "C 1.48 6.52 2.97; N 1.41 5.33 2.13; C 1.46 4.14 2.69; C 1.60 3.96 4.18; N 1.40 3.03 1.88; C 1.46 1.76 2.61; C -3.63 7.37 3.04; N -2.61 7.93 2.16; C -1.63 8.62 2.71; C -1.57 8.86 4.20; N -0.65 9.15 1.90; C 0.42 9.85 2.62; C 8.18 4.26 2.89; N 8.43 3.04 2.14; C 8.78 1.95 2.82; C 8.65 1.92 4.33; N 9.22 0.86 2.17; C 9.51 -0.31 2.99"}}, {"copies": 4, "per_nm²": 3.9, "each_further_copy_eV": {"rev-vdW-DF2": 3.71, "r²SCAN+rVV10": 3.86, "optB88-vdW": 3.62, "RPBE": 7.65, "range": "4.03 eV, 86% of their mean size (0.24 eV without RPBE)", "signs": "agree"}, "mean_of_all_copies_eV": {"rev-vdW-DF2": 3.04, "r²SCAN+rVV10": 3.34, "optB88-vdW": 2.92, "RPBE": 5.95}, "in_rev-vdW-DF2": {"copies_by_their_bonds": {"N to 1 Ru; N to 2 Ru": 4}, "bonds_to_the_slab_Å": {"N–Ru": "2.11 to 2.31"}, "to_the_nearest_other_copy_Å": "3.21", "mean_bader_charge_e": -0.52, "work_function_eV": 2.16, "largest_move_of_a_slab_atom_Å": 0.07, "structure_Å": "C -0.98 6.43 2.98; N -1.22 5.26 2.15; C -1.19 4.07 2.71; C -0.96 3.90 4.19; N -1.36 2.97 1.90; C -1.48 1.70 2.61; C -3.69 11.12 2.98; N -3.93 9.95 2.15; C -3.90 8.76 2.71; C -3.67 8.60 4.19; N -4.07 7.67 1.90; C -4.19 6.39 2.61; C -0.63 9.61 2.60; N 0.53 9.07 1.90; C 1.57 8.68 2.71; C 1.54 8.96 4.19; N 2.59 8.06 2.15; C 3.72 7.68 2.98; C 2.08 4.92 2.60; N 3.24 4.38 1.90; C 4.28 3.99 2.70; C 4.25 4.27 4.19; N 5.30 3.36 2.15; C 6.43 2.98 2.98"}}, {"copies": 5, "per_nm²": 4.9, "each_further_copy_eV": {"rev-vdW-DF2": 9.1, "r²SCAN+rVV10": 9.72, "optB88-vdW": 8.94, "RPBE": 11.63, "range": "2.69 eV, 27% of their mean size (0.78 eV without RPBE)", "signs": "agree"}, "mean_of_all_copies_eV": {"rev-vdW-DF2": 4.25, "r²SCAN+rVV10": 4.61, "optB88-vdW": 4.12, "RPBE": 7.08}, "in_rev-vdW-DF2": {"copies_by_their_bonds": {"N to 1 Ru (×2)": 1, "H to 1 Ru (×2); N to 1 Ru": 1, "H to 1 Ru; N to 1 Ru": 1, "N to 1 Ru; N to 2 Ru": 1, "C to 1 Ru; H to 1 Ru; N to 1 Ru": 1}, "bonds_to_the_slab_Å": {"C–Ru": "2.37", "H–Ru": "1.86 to 2.00", "N–Ru": "2.06 to 2.29"}, "to_the_nearest_other_copy_Å": "2.77 to 2.85", "mean_bader_charge_e": -0.44, "work_function_eV": 3.59, "largest_move_of_a_slab_atom_Å": 0.16, "structure_Å": "C 1.87 6.38 3.03; N 1.26 5.35 2.20; C 0.78 4.31 2.87; C 0.86 4.32 4.38; N 0.23 3.28 2.21; C -0.26 2.20 3.04; C 3.80 4.04 2.22; N 5.12 3.54 2.23; C 5.73 3.69 3.47; C 7.17 3.36 3.60; N 5.05 4.13 4.49; C 5.72 4.37 5.75; C -3.70 9.19 2.39; N -3.03 7.96 2.06; C -2.51 7.25 3.11; C -1.91 5.92 2.75; N -2.61 7.71 4.33; C -2.04 6.99 5.44; C 5.51 6.57 2.95; N 4.93 7.56 2.07; C 4.11 8.41 2.63; C 4.02 8.57 4.12; N 3.29 9.15 1.80; C 2.37 9.98 2.55; C 5.24 -0.86 2.21; N 4.57 0.40 2.25; C 4.48 0.85 3.56; C 3.32 1.68 4.04; N 5.35 0.41 4.44; C 5.13 0.68 5.84"}}, {"copies": 6, "per_nm²": 5.9, "each_further_copy_eV": {"rev-vdW-DF2": 10.16, "r²SCAN+rVV10": 10.83, "optB88-vdW": 10.03, "RPBE": 13.39, "range": "3.36 eV, 30% of their mean size (0.80 eV without RPBE)", "signs": "agree"}, "mean_of_all_copies_eV": {"rev-vdW-DF2": 5.24, "r²SCAN+rVV10": 5.65, "optB88-vdW": 5.11, "RPBE": 8.13}, "in_rev-vdW-DF2": {"copies_by_their_bonds": {"C to 1 Ru; H to 1 Ru; N to 1 Ru": 3, "H to 1 Ru (×2); N to 1 Ru": 2, "H to 1 Ru; N to 1 Ru": 1}, "bonds_to_the_slab_Å": {"C–Ru": "2.31 to 2.52", "H–Ru": "1.85 to 2.01", "N–Ru": "2.08 to 2.23"}, "to_the_nearest_other_copy_Å": "2.65 to 2.90", "mean_bader_charge_e": -0.35, "work_function_eV": 4.12, "largest_move_of_a_slab_atom_Å": 0.17, "structure_Å": "C 1.28 8.70 2.30; N 2.39 7.84 2.16; C 2.90 7.35 3.36; C 4.02 6.37 3.34; N 2.41 7.73 4.50; C 3.10 7.26 5.69; C -1.40 4.01 2.32; N -0.32 3.12 2.18; C 0.20 2.63 3.37; C 1.31 1.64 3.34; N -0.27 3.02 4.52; C 0.43 2.54 5.70; C -3.52 6.33 2.36; N -2.84 7.60 2.37; C -2.86 8.03 3.70; C -1.76 8.82 4.35; N -3.81 7.56 4.47; C -3.78 7.81 5.89; C 4.26 1.41 2.16; N 5.07 2.58 2.20; C 5.17 3.06 3.51; C 6.20 4.08 3.78; N 4.41 2.58 4.45; C 4.59 3.05 5.80; C 2.51 4.13 2.25; N 1.51 5.14 2.16; C 0.94 5.49 3.38; C -0.20 6.43 3.43; N 1.44 5.04 4.50; C 0.77 5.45 5.72; C 10.64 -0.57 2.23; N 9.64 0.43 2.14; C 9.08 0.79 3.36; C 7.94 1.74 3.39; N 9.56 0.35 4.48; C 8.89 0.78 5.70"}}], "denser_layers": "The search stopped once further copies bound over 3.5 eV more weakly than a lone one on PET-MAD. Beyond 4 in the cell further copies bind over 3.5 eV more weakly than a lone one in rev-vdW-DF2, so those rows are forced packings. A real layer may saturate well before that.", "whether_the_methods_agree_on_further_copies": {"margin_eV": 0.05, "on_each_member's_sign": {"agree": 6, "disagree": 0}, "on_each_pair's_order": {"agree": 15, "disagree": 0}}, "run_times": ["a search for a fragment's layers with the learned potential PET-MAD (154 atoms): 3,157 s on 16 vCPUs (AMD EPYC).", "anneals by molecular dynamics, and relaxations with a learned potential, and not DFT, 6 runs (79 to 154 atoms): 105 to 136 s each on one shared H100.", "relaxations with a learned potential, and not DFT, 6 runs (79 to 154 atoms): 2 to 3 s each on one shared H100.", "rev-vdW-DF2 relaxation of a slab in our DFT code, 21 runs (64 to 154 atoms): 29 to 417 s each on 16 vCPUs (AMD EPYC).", "rev-vdW-DF2 single point on a slab in our DFT code, with a search for lower electronic states, 8 runs (64 to 154 atoms): 18 to 550 s each on 16 vCPUs (AMD EPYC).", "r²SCAN+rVV10 single point on a slab in our DFT code, with a search for lower electronic states, 7 runs (64 to 154 atoms): 115 to 261 s each on 16 vCPUs (AMD EPYC).", "optB88-vdW single point on a slab in our DFT code, with a search for lower electronic states, 7 runs (64 to 154 atoms): 35 to 104 s each on 16 vCPUs (AMD EPYC).", "RPBE single point on a slab in our DFT code, with a search for lower electronic states, 7 runs (64 to 154 atoms): 31 to 85 s each on 16 vCPUs (AMD EPYC)."]}